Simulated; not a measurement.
{"formula": "CsNaPdSb2", "space_group": "Cmcm", "property": "effective masses", "method": {"name": "r²SCAN+rVV10 without spin–orbit coupling or phonons, as the bare bands' conductivity masses, averaged over each edge's carriers at 300 K", "program": "The DFT code and BoltzTraP2 26.3.1", "known_error": "In our tests against HSE06 with spin–orbit coupling, r²SCAN's mean masses were 8% off for the electrons of 12 semiconductors and 13% off for the holes of nine, which were mostly too light."}, "notes": ["A carrier's mass is the harmonic mean over directions.", "The distance to the next band is the least at one k-point, among the states within 0.1 eV of the edge.", "Spin–orbit coupling on its heavy atoms can change the masses markedly.", "Coordinates of k are in the reciprocal axes of the conventional cell.", "The remaining notes are on the crystal's structure and ground state.", "Without spin–orbit coupling, a narrow gap in r²SCAN+rVV10 of a compound of Sb, Te, Hg or Tl can be too wide as well as too narrow."], "caution": "Some of these results are doubtful; see the notes after them.", "values": {"electron_mass_mₑ": 0.74, "electron_masses_by_direction_mₑ": {"along a": 0.62, "along c": 0.69, "along b": 1.0}, "electron_density_of_states_mass_mₑ": 3.6, "effective_density_of_conduction_states_at_300_K_per_cm3": 1.7e+20, "conduction_bottom_at": "zone-boundary point k = (0.5, 0.5, 0)", "distance_to_the_next_conduction_band_eV": 0.0, "hole_mass_mₑ": 0.78, "hole_masses_by_direction_mₑ": {"along c": 0.35, "along b": 1.6, "along a": 2.5}, "hole_density_of_states_mass_mₑ": 2.1, "effective_density_of_valence_states_at_300_K_per_cm3": 7.5e+19, "valence_top_at": "zone-boundary point k = (0, 1, 0)", "distance_to_the_next_valence_band_eV": 0.0}, "structure": {"cell": {"a": 7.445, "b": 13.508, "c": 6.239}, "sites": [["Cs", "4c", 0, 0.3972, 0.25], ["Na", "4c", 0, 0.8105, 0.25], ["Pd", "4a", 0, 0, 0], ["Sb", "8g", 0.187, 0.1227, 0.25]], "relaxed_in": "r²SCAN+rVV10", "starting_structure": "a calculated one, made by putting other elements into a structure from the Materials Project or the Crystallography Open Database and relaxing it with the learned potential PET-OMat"}, "ground_state": {"method": "r²SCAN+rVV10", "program": "dft", "energy_above_hull_meV_per_atom": 6, "magnetic_order": "none"}, "notes_on_the_results": {"notes": ["HSE06 puts the valence top near k = (0, 1, 0.44), so the holes' masses may differ from these."]}, "run_times": {"this_property": ["r²SCAN+rVV10 single point with band energies, 6 runs (10 atoms, 96 k-points): from 9 s (bands at 36 k-points) to 70 s (bands at 320 k-points) on 16 vCPUs (Intel Xeon), summing to 3.0 min.", "BoltzTraP2, band interpolation and Boltzmann transport (10 atoms, 6 bands, 731 irreducible k-points): 18 s on 4 vCPUs (AMD EPYC).", "Together these used 50 vCPU-minutes."]}}